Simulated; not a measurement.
{"formula": "RaFe2Se3", "space_group": "Pm", "property": "effective masses", "method": {"name": "r²SCAN+rVV10 without spin–orbit coupling or phonons, as the bare bands' conductivity masses, averaged over each edge's carriers at 300 K", "program": "The DFT code and BoltzTraP2 26.3.1", "known_error": "We have no test on magnets or on bands as narrow as its electrons', whose masses depend strongly on the functional, and whose real carriers often hop as small polarons."}, "notes": ["A carrier's mass is the harmonic mean over directions.", "The distance to the next band is the least at one k-point, among the states within 0.1 eV of the edge.", "The moments are held in their order, which a real crystal may have lost at 300 K. Another order, even of nearly the same energy, can halve or double a heavy mass.", "The remaining notes are on the crystal's structure and ground state.", "The crystal's structure is within 0.1 Å of space group Amm2.", "Nearly all the compounds of Ra from which the hull is built are copies of like elements' compounds, so a missing competing phase is likelier than usual.", "r²SCAN's large moments can open a gap in a chalcogenide or pnictide of Fe, Co or Ni that is really a metal, as FeSe is, though a real gap may also be over twice as wide.", "r²SCAN+rVV10 can choose the wrong magnetic order, or give one to a crystal that really has none."], "caution": "Some of these results are doubtful; see the notes after them.", "values": {"electron_mass_mₑ": 8.4, "electron_masses_by_direction_mₑ": {"at 5° from the normal to the bc plane": 4.4, "along b": 12, "at 5° from c": 22}, "electron_density_of_states_mass_mₑ": 7.2, "effective_density_of_conduction_states_at_300_K_per_cm3": 4.8e+20, "distance_to_the_next_conduction_band_of_its_spin_eV": 0.0, "hole_mass_mₑ": 2.9, "hole_masses_by_direction_mₑ": {"along c": 1.3, "along b": 7.4, "normal to the bc plane": 9.6}, "hole_density_of_states_mass_mₑ": 5.1, "effective_density_of_valence_states_at_300_K_per_cm3": 2.9e+20, "distance_to_the_next_valence_band_of_its_spin_eV": 0.06}, "structure": {"cell": {"a": 7.597, "b": 5.484, "c": 7.608, "beta": 105.38}, "sites": [["Ra", "1a", 0, 0, 0], ["Ra", "1b", 0.366, 0.5, 0.633], ["Fe", "2c", 0.5401, 0.2351, 0.1758], ["Fe", "2c", 0.8215, 0.2349, 0.459], ["Se", "1a", 0.0925, 0, 0.4866], ["Se", "1a", 0.5158, 0, 0.9057], ["Se", "1a", 0.5408, 0, 0.4548], ["Se", "1b", 0.2794, 0.5, 0.144], ["Se", "1b", 0.8032, 0.5, 0.1967], ["Se", "1b", 0.8522, 0.5, 0.719]], "relaxed_in": "r²SCAN+rVV10", "starting_structure": "a calculated one, made by putting other elements into a structure from the Materials Project or the Crystallography Open Database, with its cell estimated from like compounds, by learned potentials and a fit to DFT's volumes"}, "ground_state": {"method": "r²SCAN+rVV10", "program": "dft", "energy_above_hull_meV_per_atom": 0, "magnetic_order": "antiferromagnetic"}, "notes_on_the_results": {"notes": ["The gap of these bands, 0.96 eV, is well under HSE06's, 2.01, but HSE06 can overstate the gaps of such compounds, so either may be the nearer.", "The magnetic cell is twice as large as the crystal's primitive cell. That folds the bands, so the next band can be the same one, brought from another wavevector.", "The remaining notes are on the crystal's structure and ground state.", "The crystal's relaxation began in space group Cmcm with 12 atoms in the primitive cell, and didn't keep that symmetry."]}, "run_times": {"this_property": ["r²SCAN+rVV10 single point with band energies, 6 runs (24 atoms, 64 k-points, spin-polarised): from 2.1 min (bands at 2 k-points) to 28 min (bands at 320 k-points) on 16 vCPUs, summing to 95 min.", "BoltzTraP2, band interpolation and Boltzmann transport (24 atoms, 22 bands, 479 irreducible k-points): 9 s on 4 vCPUs (AMD EPYC).", "Together these used 25 vCPU-hours."]}}